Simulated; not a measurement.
{"formula": "HgCo(CO3)2", "space_group": "R-3", "property": "band gap", "method": {"name": "HSE06, without phonons or spin–orbit coupling, but for the values that name the coupling", "program": "dft", "known_error": "In our tests on 44 magnetic insulators of 3d metals, HSE06 missed the measured gap, mostly an edge of absorption, by 0.7 eV on average, and was usually too wide."}, "notes": ["Whether the gap is direct is judged in the zone of the magnetic cell, which is twice as large as the crystal's primitive cell and folds its bands.", "Excitations within a partly filled d shell can absorb light far below this gap.", "That is with the moments along c, and is only an estimate, since a magnet's band edges may be other states in the two methods.", "The remaining notes are on the crystal's structure and ground state.", "r²SCAN+U can choose the wrong magnetic order, or give one to a crystal that really has none."], "structure": {"cell": {"a": 4.852, "c": 15.811}, "sites": [["Hg", "3a", 0, 0, 0], ["Co", "3b", 0, 0, 0.5], ["C", "6c", 0, 0, 0.2427], ["O", "18f", 0.0296, 0.2785, 0.2433]], "relaxed_in": "r²SCAN+U (U = 2.3 eV on Co)", "starting_structure": "a calculated one from the Alexandria database"}, "values": {"band_gap_eV": 3.18, "gap_type": "indirect", "least_direct_gap_eV": 3.34, "band_gap_with_spin_orbit_eV": 3.17, "sizes_of_the_largest_moments_within_atomic_spheres_μB": {"Co": 2.66}}, "ground_state": {"method": "r²SCAN+U", "program": "dft", "energy_above_hull_meV_per_atom": 0, "band_gap_eV": 2.12, "band_gap_with_spin_orbit_eV": 2.12, "magnetic_order": "antiferromagnetic"}, "notes_on_the_results": {"notes": ["The gap with spin–orbit coupling is HSE06's, less the 0.01 eV that the coupling takes from the gap in r²SCAN+U on this structure."]}, "run_times": {"this_property": ["HSE06 single point with band energies (20 atoms, 40 k-points, bands at 5 k-points, spin-polarised): 2.6 min on 16 vCPUs (Intel Xeon)."]}}